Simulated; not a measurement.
{"material": "amorphous SiO₂/largely crystalline HfO₂ with an oxide layer of 75% Pa and 25% Nb", "family": "dipole layers between amorphous silica and largely crystalline hafnia", "design": {"dopant": "Nb", "codopant": "Pa", "share": 75}, "added_cations_1e14_per_cm2": {"Nb": 1.81, "Pa": 5.44}, "method": "Learned potentials made this structure. NEP89 quenched the two films, and PET-MAD relaxed them, and then, with every mass set to 25 u, melted the middle of the stack at 5000 K, held it at 3200 K for 4.5 ps, cooled it to 1400 K in 9 ps and then to 100 K, and relaxed it. r²SCAN at 500 eV (PAW, Γ point, dipole correction) then relaxed it for up to 12 steps, towards 0.12 eV/Å. Atoms tagged 0 stayed where the potentials put them, and those tagged 2 moved as one body. The undoped stacks' and crystalline oxides' values were calculated beforehand in the DFT code, with the same PAW files. A threshold shift is the vacuum step of a blank, which is the same stack with a layer of HfO₂, less this stack's.", "check_against_measurements": "This method missed its check: for six elements, differences between mean shifts were 0.32 V off, where 0.25 was allowed and predicting no change gives 0.44. That supports a large change's direction, and not its size. The other quantities are unchecked. No measured shift was compared for Nb. No measured shift was compared for Pa.", "limits": "There is no silicon channel, gate metal or fixed charge, and the layer was put at the interface by hand. The potentials have no explicit long-range electrostatics. PET-MAD's energies favour large dipoles more than r²SCAN's do, so it probably exaggerates differences between layers. The slab's free faces can set its gap. The melt's height is fixed by an assumed volume for each oxide, which the added thickness mostly repeats.", "note": "This is one small glass. Its step scatters from glass to glass by 0.6 to 1.2 V, depending on the layer, so only the mean of many is a prediction. A state's shares are as the DFT code divides it among the atoms, and another division would give other shares.", "zero_of_the_shifts": "The blank only adds HfO₂ to HfO₂, which should shift nothing, yet its vacuum step lies 0.26 ± 0.05 V from that of the stack with no layer, for an unknown cause. So the zero of these shifts is unsure by about that much, and those from the blank were mostly more negative than the measured ones. This layer's mean shift is negative from the blank and positive from the stack with no layer, so the calculation doesn't show which way it moves a threshold.", "threshold_shift_of_all_cells_V": {"mean": -0.155, "standard_error": 0.06, "cells": 128, "mean_from_the_stack_with_no_layer": 0.11}, "r2SCAN": {"vacuum_step_hafnia_less_silica_eV": -0.118, "slab_gap_eV": 1.652, "highest_filled_state_shares": {"Si": 0.0, "O": 0.93, "Hf": 0.06, "Pa": 0.0, "Nb": 0.01}, "lowest_empty_state_shares": {"Si": 0.0, "O": 0.08, "Hf": 0.0, "Pa": 0.92, "Nb": 0.0}, "threshold_shift_V": -1.277, "largest_force_left_eV_per_angstrom": 0.109, "dopants": {"Nb": {"effective_coordination_number": 5.02, "oxygen_bond_angstrom": 1.941, "share_of_its_oxygens_on_Si": 0.0, "share_of_its_oxygens_on_Hf": 0.91}, "Pa": {"effective_coordination_number": 4.99, "oxygen_bond_angstrom": 2.147, "share_of_its_oxygens_on_Si": 0.53, "share_of_its_oxygens_on_Hf": 0.47}}, "Si_O_Si_bridges": 39, "oxygens_on_one_Si": 18, "O_O_bonds": 0}, "structure_from_the_learned_potentials": {"cell_angstrom": [10.5, 10.5, 30.0], "elements": "Si O O Si O O O O O O O O O O Si O O O O Si O Si O Si O O O Si O O Si O Si Si O O O O O Si O O Si Si Si Si Si O O O O O O Si Si O O O Si Si Si Si O O O O O O Si Si O O O O Hf O O Hf Hf O O Hf O O O O O Hf Hf O O Hf Hf O O Hf O O O O O Hf O O O Hf Hf Hf O O Hf O O O Hf O O O O O O O O Hf O Hf Hf Hf Hf O O O O O O O O Hf Hf Hf Hf O O O Pa O O O O O O O O O Pa Pa O O O Nb O O O O O Nb O Pa Pa Pa O O", "tags": "1001111100110100100000001010110110011001000101000001100100111100111110012212212222211111122211212111212122211212122211221122112121112212122211111111111111111111111111111111", "positions_angstrom": [[5.415, 5.056, 9.99], [6.033, 1.217, 6.419], [3.886, 8.082, 8.735], [4.324, 9.405, 15.852], [2.287, 3.546, 12.345], [9.685, 4.528, 12.408], [10.343, 0.134, 9.981], [6.843, 4.381, 10.502], [4.447, 2.524, 8.145], [1.002, 2.716, 5.382], [9.062, 10.22, 17.336], [8.537, 4.435, 15.038], [8.086, 0.843, 8.104], [1.578, 7.712, 9.89], [3.244, 1.565, 8.675], [6.092, 9.52, 7.951], [0.777, 6.682, 12.059], [9.304, 9.105, 8.153], [6.905, 5.936, 6.147], [1.547, 9.244, 5.986], [5.449, 5.414, 8.398], [9.769, 4.477, 8.614], [0.288, 3.91, 7.514], [2.596, 6.413, 6.109], [6.477, 1.792, 10.063], [10.462, 9.365, 5.706], [7.912, 10.075, 10.36], [6.982, 0.121, 7.121], [7.947, 6.665, 16.778], [4.259, 4.085, 10.585], [2.14, 1.703, 5.997], [0.765, 1.304, 12.191], [4.834, 6.891, 12.22], [4.805, 9.402, 8.922], [7.857, 9.764, 6.053], [8.798, 3.256, 9.125], [3.305, 7.513, 12.069], [8.753, 5.523, 7.924], [1.642, 5.239, 5.511], [3.351, 2.926, 11.323], [5.622, 3.816, 6.246], [9.032, 7.354, 6.09], [8.516, 5.862, 6.36], [5.573, 2.723, 15.506], [4.952, 2.414, 6.595], [0.312, 10.418, 11.56], [9.152, 8.893, 6.518], [4.192, 6.049, 6.089], [2.104, 0.169, 5.445], [2.278, 7.878, 5.404], [9.487, 4.816, 5.499], [2.699, 2.058, 10.092], [4.162, 1.71, 12.084], [5.515, 5.344, 6.762], [2.284, 7.912, 8.486], [5.088, 9.62, 10.487], [2.138, 6.531, 7.664], [2.01, 1.713, 7.633], [8.971, 10.336, 9.133], [1.803, 7.769, 11.483], [9.983, 5.815, 11.47], [7.632, 2.993, 10.194], [3.814, 0.082, 8.513], [1.738, 9.137, 7.589], [10.332, 5.243, 9.947], [8.313, 2.138, 11.449], [5.32, 6.496, 10.719], [6.665, 0.208, 12.507], [7.291, 0.853, 11.176], [0.465, 4.179, 5.924], [3.65, 2.209, 5.647], [5.638, 8.22, 12.745], [7.311, 10.079, 24.552], [2.063, 3.068, 24.569], [7.644, 8.085, 20.464], [2.063, 10.073, 24.557], [4.506, 6.565, 24.618], [10.198, 10.049, 19.355], [5.935, 3.068, 23.078], [9.75, 3.072, 24.615], [7.31, 3.075, 24.545], [0.69, 10.073, 23.085], [9.752, 6.575, 24.609], [0.664, 6.891, 16.903], [3.811, 8.27, 18.81], [3.456, 10.174, 20.589], [1.017, 1.656, 15.377], [7.468, 1.185, 20.507], [10.288, 2.959, 18.98], [2.063, 6.575, 24.568], [4.506, 3.063, 24.613], [0.692, 3.074, 23.094], [2.603, 7.452, 17.39], [5.163, 5.64, 13.154], [10.076, 4.823, 22.8], [2.476, 1.632, 16.908], [2.099, 8.321, 22.606], [9.932, 4.942, 18.048], [1.095, 1.102, 18.699], [8.655, 9.86, 20.703], [7.347, 8.322, 22.6], [10.432, 6.665, 19.136], [10.074, 8.324, 22.794], [6.482, 1.035, 18.777], [2.102, 4.825, 22.612], [8.605, 8.323, 24.182], [3.355, 1.316, 24.191], [7.952, 4.697, 17.023], [8.973, 2.765, 17.212], [7.349, 4.831, 22.596], [2.573, 4.998, 20.592], [4.506, 10.065, 24.616], [3.538, 6.641, 20.903], [9.752, 10.073, 24.608], [8.602, 1.323, 24.179], [7.346, 1.324, 22.594], [0.912, 10.012, 20.967], [3.508, 3.257, 20.607], [10.074, 1.326, 22.795], [4.819, 1.316, 22.794], [3.656, 1.449, 18.684], [6.138, 10.106, 20.94], [4.824, 4.819, 22.803], [3.355, 8.315, 24.191], [9.092, 2.002, 14.027], [2.507, 8.342, 20.558], [8.602, 4.823, 24.183], [2.487, 1.563, 20.384], [5.936, 10.069, 23.083], [2.931, 5.612, 16.547], [0.965, 3.097, 20.696], [6.347, 6.493, 20.986], [2.099, 1.328, 22.606], [4.823, 8.317, 22.8], [6.177, 4.189, 15.994], [7.312, 6.574, 24.562], [6.445, 3.056, 20.968], [0.693, 6.574, 23.091], [5.941, 6.569, 23.088], [3.358, 4.816, 24.196], [7.726, 8.556, 17.072], [4.346, 10.228, 14.44], [4.043, 2.417, 15.935], [1.882, 5.74, 18.805], [7.042, 4.682, 13.742], [9.227, 1.364, 19.531], [8.9, 3.78, 20.245], [9.642, 9.713, 12.431], [6.62, 8.532, 18.794], [0.829, 4.506, 14.948], [1.462, 3.328, 17.62], [0.895, 6.628, 20.956], [1.24, 8.416, 18.901], [8.131, 9.326, 14.979], [4.969, 10.151, 18.883], [8.754, 1.125, 15.821], [1.621, 9.387, 11.783], [3.301, 10.229, 16.834], [3.594, 7.988, 15.741], [7.334, 4.768, 20.467], [7.577, 6.74, 14.023], [8.772, 6.918, 11.571], [6.647, 1.566, 15.919], [5.859, 2.935, 13.88], [8.748, 6.353, 20.332], [1.224, 5.016, 16.695], [9.163, 8.25, 18.788], [8.046, 8.434, 13.028], [4.495, 10.19, 12.419], [0.513, 2.944, 13.541], [6.833, 4.767, 18.689], [5.783, 9.328, 16.562]]}, "structure_after_r2SCAN": {"cell_angstrom": [10.5, 10.5, 30.0], "elements": "Si O O Si O O O O O O O O O O Si O O O O Si O Si O Si O O O Si O O Si O Si Si O O O O O Si O O Si Si Si Si Si O O O O O O Si Si O O O Si Si Si Si O O O O O O Si Si O O O O Hf O O Hf Hf O O Hf O O O O O Hf Hf O O Hf Hf O O Hf O O O O O Hf O O O Hf Hf Hf O O Hf O O O Hf O O O O O O O O Hf O Hf Hf Hf Hf O O O O O O O O Hf Hf Hf Hf O O O Pa O O O O O O O O O Pa Pa O O O Nb O O O O O Nb O Pa Pa Pa O O", "tags": "1001111100110100100000001010110110011001000101000001100100111100111110012212212222211111122211212111212122211212122211221122112121112212122211111111111111111111111111111111", "positions_angstrom": [[5.444, 5.073, 9.992], [6.033, 1.217, 6.419], [3.886, 8.082, 8.735], [4.368, 9.565, 15.824], [2.326, 3.587, 12.287], [9.692, 4.572, 12.387], [10.349, 0.152, 9.989], [6.885, 4.418, 10.494], [4.447, 2.524, 8.145], [1.002, 2.716, 5.382], [9.127, 10.42, 17.282], [8.694, 4.857, 15.051], [8.086, 0.843, 8.104], [1.58, 7.733, 9.892], [3.244, 1.565, 8.675], [6.092, 9.52, 7.951], [0.78, 6.714, 12.05], [9.304, 9.105, 8.153], [6.905, 5.936, 6.147], [1.547, 9.244, 5.986], [5.449, 5.414, 8.398], [9.769, 4.477, 8.614], [0.288, 3.91, 7.514], [2.596, 6.413, 6.109], [6.476, 1.826, 10.04], [10.462, 9.365, 5.706], [7.912, 10.092, 10.355], [6.982, 0.121, 7.121], [7.998, 6.868, 16.828], [4.299, 4.077, 10.554], [2.14, 1.703, 5.997], [0.782, 1.316, 12.236], [4.864, 6.894, 12.215], [4.805, 9.402, 8.922], [7.857, 9.764, 6.053], [8.823, 3.249, 9.14], [3.321, 7.527, 12.071], [8.753, 5.523, 7.924], [1.642, 5.239, 5.511], [3.397, 2.929, 11.296], [5.622, 3.816, 6.246], [9.032, 7.354, 6.09], [8.516, 5.862, 6.36], [5.717, 2.784, 15.42], [4.952, 2.414, 6.595], [0.335, 10.446, 11.567], [9.152, 8.893, 6.518], [4.192, 6.049, 6.089], [2.104, 0.169, 5.445], [2.278, 7.878, 5.404], [9.487, 4.816, 5.499], [2.7, 2.061, 10.088], [4.197, 1.701, 12.045], [5.515, 5.344, 6.762], [2.284, 7.912, 8.486], [5.095, 9.646, 10.481], [2.138, 6.531, 7.664], [2.01, 1.713, 7.633], [8.978, 10.345, 9.133], [1.82, 7.788, 11.482], [9.969, 5.871, 11.456], [7.645, 3.011, 10.207], [3.814, 0.082, 8.513], [1.738, 9.137, 7.589], [10.314, 5.287, 9.936], [8.305, 2.132, 11.453], [5.305, 6.523, 10.691], [6.618, 0.203, 12.463], [7.263, 0.87, 11.154], [0.465, 4.179, 5.924], [3.65, 2.209, 5.647], [5.616, 8.27, 12.711], [7.35, 10.293, 24.484], [2.102, 3.282, 24.502], [7.7, 8.295, 20.423], [2.102, 10.286, 24.489], [4.545, 6.779, 24.55], [10.236, 10.26, 19.306], [5.974, 3.282, 23.01], [9.789, 3.286, 24.548], [7.349, 3.289, 24.478], [0.729, 10.287, 23.018], [9.791, 6.789, 24.541], [0.734, 7.086, 16.797], [3.855, 8.443, 18.757], [3.519, 10.368, 20.502], [0.888, 1.779, 15.357], [7.518, 1.404, 20.44], [10.341, 3.154, 18.9], [2.102, 6.789, 24.5], [4.545, 3.277, 24.545], [0.731, 3.288, 23.027], [2.652, 7.64, 17.348], [5.278, 5.66, 13.122], [10.114, 5.037, 22.732], [2.579, 1.822, 16.938], [2.138, 8.534, 22.538], [10.016, 5.135, 17.942], [1.135, 1.297, 18.611], [8.709, 10.08, 20.653], [7.386, 8.536, 22.533], [10.472, 6.864, 19.063], [10.113, 8.538, 22.726], [6.494, 1.238, 18.735], [2.141, 5.039, 22.545], [8.644, 8.537, 24.115], [3.394, 1.529, 24.123], [8.034, 4.89, 17.035], [9.023, 2.952, 17.123], [7.388, 5.044, 22.529], [2.614, 5.181, 20.534], [4.545, 10.279, 24.548], [3.579, 6.82, 20.835], [9.791, 10.287, 24.541], [8.641, 1.537, 24.112], [7.385, 1.538, 22.526], [0.98, 10.264, 20.889], [3.533, 3.43, 20.586], [10.113, 1.54, 22.728], [4.858, 1.53, 22.726], [3.678, 1.671, 18.624], [6.173, 10.324, 20.857], [4.863, 5.033, 22.735], [3.394, 8.529, 24.124], [9.096, 2.382, 14.046], [2.549, 8.518, 20.498], [8.641, 5.037, 24.115], [2.5, 1.747, 20.358], [5.976, 10.283, 23.015], [3.002, 5.803, 16.488], [0.995, 3.287, 20.614], [6.402, 6.712, 20.906], [2.138, 1.542, 22.538], [4.862, 8.531, 22.732], [6.37, 4.251, 15.89], [7.351, 6.788, 24.494], [6.509, 3.271, 20.895], [0.732, 6.788, 23.023], [5.98, 6.783, 23.02], [3.397, 5.03, 24.128], [7.774, 8.747, 17.059], [4.425, 10.354, 14.386], [4.183, 2.522, 15.881], [1.914, 5.924, 18.719], [7.246, 4.759, 13.726], [9.27, 1.574, 19.457], [8.942, 4.012, 20.094], [9.685, 9.695, 12.424], [6.671, 8.763, 18.766], [1.019, 4.605, 14.851], [1.54, 3.522, 17.527], [0.944, 6.846, 20.872], [1.279, 8.607, 18.831], [8.222, 9.454, 14.957], [5.014, 10.34, 18.874], [8.937, 1.291, 15.774], [1.67, 9.421, 11.761], [3.356, 10.406, 16.793], [3.602, 8.174, 15.653], [7.371, 4.987, 20.403], [7.495, 6.919, 14.044], [8.745, 6.939, 11.644], [6.808, 1.637, 15.812], [5.998, 3.061, 13.803], [8.793, 6.56, 20.252], [1.293, 5.218, 16.614], [9.211, 8.467, 18.736], [8.009, 8.546, 13.067], [4.431, 10.164, 12.386], [0.579, 3.061, 13.51], [6.826, 4.98, 18.628], [5.812, 9.474, 16.532]]}, "run_times": ["melt and quench of 2 cells with the learned potential PET-MAD, 64 runs (172 atoms): 2,257 to 5,533 s each on 4 vCPUs (AMD EPYC, Intel Xeon).", "r²SCAN relaxation, 128 runs (172 atoms): 308 to 2,374 s each on 16 vCPUs (AMD EPYC, Intel Xeon).", "HSE06 single point, 4 runs (172 atoms): 555 to 691 s each on 16 vCPUs (AMD EPYC)."]}